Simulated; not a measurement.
{"material": "amorphous Hf₀.₈Ti₀.₂O₂ on monolayer MoS₂", "family": "amorphous insulators on monolayer channels", "design": {"channel": "MoS2", "host": "Hf", "guest": "Ti", "share": 0.2, "nitrogen": 0}, "what": "one cell of amorphous Hf₀.₈Ti₀.₂O₂", "formula": "Hf28Ti7O70", "method": "Quenched from the melt with the learned potential PET-MAD, which also gave the vibrations, and relaxed with its cell in r²SCAN (our DFT code). The gap with vibrations is from one snapshot, so its difference from the gap at rest is noisy. A gap is at Γ. It passes over one filled level for every 20 anions, and up to as many empty ones that are spread over fewer than ten atoms. The optical permittivity is from r²SCAN in VASP.", "check_against_measurements": {"summary": "This method failed its check, against 20 barriers for holes by photoemission on MoS₂ and WS₂ of one or more layers. A change of insulator was 1.31 eV off (root mean square), where 0.5 was allowed and predicting no change gives 1.28. The values were 1.0 eV off, and the worst, one each of TiO₂ and ZnO, 2.5 eV. Three changes of channel on silica were 0.95 eV off, against 0.57. Six conduction edges by internal photoemission were from 0.4 eV too low to 1.4 eV too high. These figures are from before hydrogen was tethered to the anions in the melt. The channel's gap, which the barrier for electrons subtracts, is unchecked, as are the density, the permittivity and the bonds.", "properties": {}}, "caveats": ["By our own rule, a cell is partly crystallised if its cations' strongest Bragg peak is over half a perfect crystal's. Glassy ones have 0.15 to 0.4 of it, and some lie between.", "The hybrid's gaps of these glasses can miss those of real films by about 2 eV either way. Silica's is 9.9 eV against a measured 8.9 (Afanas'ev and Stesmans, 2000)."], "quench_ps": 13.8, "partly_crystallised": false, "density_g_cm3": 7.787, "optical_permittivity_zz": 4.203, "gap_ev": {"r2scan": 3.97, "hse06": 5.242, "dielectric_dependent_pbe0": 5.894, "dielectric_dependent_pbe0_with_vibrations": 5.882}, "cations": {"Hf": {"anions_around": 6.429, "median_bond_angstrom": 2.102}, "Ti": {"anions_around": 5.286, "median_bond_angstrom": 1.91}}, "largest_force_left_ev_angstrom": 0.061, "structure_from_learned_potential": {"lattice_angstrom": [[11.133, 0.0, 0.0], [0.0, 11.133, 0.0], [0.0, 0.0, 11.133]], "sites_fractional": [["Hf", 0.9957, 0.2543, 0.7241], ["O", 0.3142, 0.4453, 0.3018], ["Hf", 0.2886, 0.6038, 0.3955], ["Ti", 0.1215, 0.011, 0.7851], ["Hf", 0.9524, 0.5637, 0.7637], ["O", 0.3668, 0.288, 0.007], ["O", 0.8936, 0.5291, 0.4316], ["Hf", 0.2361, 0.1646, 0.5075], ["Ti", 0.8877, 0.6975, 0.4805], ["O", 0.5455, 0.8673, 0.4365], ["Hf", 0.3541, 0.8835, 0.3798], ["O", 0.2048, 0.5169, 0.5414], ["O", 0.585, 0.1982, 0.4342], ["O", 0.9852, 0.9204, 0.1824], ["O", 0.4319, 0.5405, 0.5006], ["O", 0.1475, 0.6139, 0.2865], ["O", 0.0353, 0.5506, 0.1056], ["Hf", 0.486, 0.3725, 0.3847], ["O", 0.2409, 0.1575, 0.3225], ["O", 0.2441, 0.7612, 0.4806], ["O", 0.1186, 0.8806, 0.6828], ["Hf", 0.6751, 0.4816, 0.7809], ["O", 0.3661, 0.303, 0.5197], ["Hf", 0.5586, 0.6774, 0.4424], ["Hf", 0.2788, 0.8957, 0.0168], ["O", 0.0164, 0.6371, 0.5914], ["Ti", 0.7375, 0.4951, 0.3578], ["O", 0.4715, 0.1058, 0.043], ["O", 0.9017, 0.3595, 0.0508], ["O", 0.5007, 0.5038, 0.7347], ["O", 0.5773, 0.5255, 0.3108], ["O", 0.6695, 0.9785, 0.2273], ["O", 0.8409, 0.8374, 0.5739], ["O", 0.5799, 0.7061, 0.6165], ["Hf", 0.6286, 0.024, 0.4041], ["O", 0.0802, 0.4225, 0.828], ["O", 0.4708, 0.2772, 0.2404], ["Hf", 0.6637, 0.0467, 0.7627], ["Hf", 0.3505, 0.4386, 0.6489], ["O", 0.83, 0.51, 0.8963], ["O", 0.8036, 0.9661, 0.0439], ["O", 0.6329, 0.3661, 0.933], ["Hf", 0.9057, 0.8576, 0.9453], ["Hf", 0.2211, 0.6296, 0.9278], ["O", 0.8788, 0.7286, 0.8215], ["Hf", 0.1817, 0.7226, 0.6477], ["O", 0.1152, 0.1841, 0.852], ["O", 0.8019, 0.4978, 0.1973], ["Hf", 0.1686, 0.4473, 0.1929], ["O", 0.4147, 0.7164, 0.3296], ["O", 0.2919, 0.9725, 0.8567], ["O", 0.0651, 0.9336, 0.9231], ["O", 0.1732, 0.2845, 0.1127], ["Ti", 0.5276, 0.9875, 0.1393], ["Hf", 0.2032, 0.3231, 0.9236], ["O", 0.9834, 0.0651, 0.7045], ["O", 0.2362, 0.0932, 0.6739], ["O", 0.8129, 0.0277, 0.3804], ["O", 0.7831, 0.5897, 0.6736], ["O", 0.6287, 0.6664, 0.8433], ["Hf", 0.9008, 0.3042, 0.2236], ["O", 0.7916, 0.3246, 0.361], ["O", 0.3527, 0.8054, 0.6775], ["O", 0.3605, 0.011, 0.5109], ["Hf", 0.3398, 0.1919, 0.1609], ["Hf", 0.4978, 0.2393, 0.8983], ["O", 0.17, 0.7537, 0.0553], ["O", 0.0936, 0.671, 0.8136], ["O", 0.8997, 0.7186, 0.0713], ["O", 0.7049, 0.065, 0.5855], ["O", 0.7774, 0.187, 0.1303], ["Hf", 0.1142, 0.0325, 0.2625], ["O", 0.0768, 0.0427, 0.4502], ["Hf", 0.0438, 0.7415, 0.1963], ["Hf", 0.4644, 0.69, 0.7665], ["O", 0.9713, 0.1406, 0.2303], ["Hf", 0.9156, 0.0204, 0.5344], ["O", 0.1184, 0.2884, 0.5716], ["Hf", 0.7226, 0.2653, 0.5354], ["O", 0.892, 0.2023, 0.5607], ["O", 0.7323, 0.6698, 0.4061], ["O", 0.9656, 0.7605, 0.3612], ["Hf", 0.3838, 0.9826, 0.6968], ["O", 0.6598, 0.1421, 0.9171], ["O", 0.4473, 0.0225, 0.278], ["Ti", 0.8338, 0.0304, 0.1855], ["O", 0.2462, 0.4861, 0.0236], ["O", 0.9367, 0.4149, 0.6476], ["O", 0.339, 0.3283, 0.7917], ["O", 0.2054, 0.8737, 0.274], ["O", 0.8611, 0.2389, 0.8435], ["O", 0.5608, 0.8994, 0.7476], ["O", 0.6746, 0.3173, 0.6993], ["Hf", 0.7298, 0.7678, 0.7215], ["O", 0.231, 0.0427, 0.1113], ["O", 0.6441, 0.4249, 0.489], ["Hf", 0.0392, 0.4451, 0.5008], ["O", 0.3618, 0.7367, 0.9171], ["O", 0.7856, 0.9259, 0.8128], ["O", 0.2955, 0.5931, 0.7466], ["Ti", 0.8794, 0.5379, 0.0594], ["O", 0.0469, 0.3791, 0.3192], ["O", 0.49, 0.1236, 0.7559], ["Ti", 0.771, 0.2646, 0.9713], ["O", 0.4383, 0.8652, 0.0953]]}, "structure_after_r2scan": {"lattice_angstrom": [[11.31, -0.319, -0.139], [-0.319, 11.021, -0.089], [-0.139, -0.089, 11.051]], "sites_fractional": [["Hf", 0.9919, 0.2508, 0.7248], ["O", 0.3107, 0.4339, 0.2991], ["Hf", 0.2972, 0.594, 0.3953], ["Ti", 0.1276, 0.0116, 0.7739], ["Hf", 0.9586, 0.563, 0.7658], ["O", 0.3677, 0.2926, 0.0079], ["O", 0.8988, 0.5313, 0.4241], ["Hf", 0.2278, 0.1654, 0.5042], ["Ti", 0.899, 0.6976, 0.4747], ["O", 0.5386, 0.8705, 0.4435], ["Hf", 0.3481, 0.8781, 0.3676], ["O", 0.2075, 0.5173, 0.5438], ["O", 0.5782, 0.2031, 0.4445], ["O", 0.0044, 0.9078, 0.1442], ["O", 0.44, 0.5415, 0.5031], ["O", 0.1654, 0.6154, 0.2772], ["O", 0.0263, 0.5432, 0.1184], ["Hf", 0.4884, 0.3684, 0.3913], ["O", 0.2338, 0.1626, 0.3181], ["O", 0.2482, 0.754, 0.4719], ["O", 0.1369, 0.8782, 0.6733], ["Hf", 0.6754, 0.4892, 0.7869], ["O", 0.3624, 0.3048, 0.5203], ["Hf", 0.5647, 0.682, 0.4447], ["Hf", 0.2629, 0.9056, 0.0075], ["O", 0.0215, 0.6348, 0.5883], ["Ti", 0.7347, 0.4959, 0.3593], ["O", 0.4521, 0.0987, 0.0418], ["O", 0.8966, 0.3477, 0.0515], ["O", 0.5062, 0.5131, 0.7388], ["O", 0.5783, 0.5259, 0.3133], ["O", 0.6493, 0.9693, 0.2252], ["O", 0.8546, 0.8377, 0.5716], ["O", 0.5967, 0.7172, 0.6193], ["Hf", 0.6164, 0.0284, 0.4071], ["O", 0.076, 0.4156, 0.8285], ["O", 0.4774, 0.2797, 0.2402], ["Hf", 0.6669, 0.0441, 0.7719], ["Hf", 0.3559, 0.4429, 0.653], ["O", 0.8369, 0.5047, 0.8968], ["O", 0.803, 0.9652, 0.0475], ["O", 0.6343, 0.3629, 0.9333], ["Hf", 0.918, 0.863, 0.9634], ["Hf", 0.2379, 0.6321, 0.9223], ["O", 0.9002, 0.7336, 0.8285], ["Hf", 0.1942, 0.7185, 0.6421], ["O", 0.1134, 0.1814, 0.8486], ["O", 0.7946, 0.4825, 0.1969], ["Hf", 0.1653, 0.4434, 0.1907], ["O", 0.4186, 0.7121, 0.3301], ["O", 0.2963, 0.9807, 0.8501], ["O", 0.08, 0.9319, 0.9168], ["O", 0.1709, 0.2809, 0.1062], ["Ti", 0.5052, 0.9864, 0.1465], ["Hf", 0.2057, 0.3234, 0.9212], ["O", 0.9908, 0.0581, 0.6937], ["O", 0.2417, 0.1012, 0.6723], ["O", 0.7974, 0.03, 0.3787], ["O", 0.7918, 0.5881, 0.6783], ["O", 0.6451, 0.678, 0.8468], ["Hf", 0.8927, 0.3033, 0.2293], ["O", 0.7929, 0.3237, 0.3705], ["O", 0.3641, 0.8058, 0.6682], ["O", 0.346, 0.0078, 0.5032], ["Hf", 0.3355, 0.1996, 0.163], ["Hf", 0.4943, 0.2322, 0.9042], ["O", 0.1702, 0.7474, 0.0453], ["O", 0.1096, 0.6652, 0.807], ["O", 0.898, 0.7086, 0.0727], ["O", 0.692, 0.065, 0.5896], ["O", 0.756, 0.1896, 0.1386], ["Hf", 0.1041, 0.0332, 0.2516], ["O", 0.0672, 0.0449, 0.4408], ["Hf", 0.0554, 0.7361, 0.1938], ["Hf", 0.4801, 0.7106, 0.771], ["O", 0.9554, 0.1333, 0.227], ["Hf", 0.9129, 0.0192, 0.5256], ["O", 0.1125, 0.2857, 0.5715], ["Hf", 0.7243, 0.2677, 0.5421], ["O", 0.8862, 0.1969, 0.5652], ["O", 0.7379, 0.6703, 0.4107], ["O", 0.9719, 0.7648, 0.3536], ["Hf", 0.3819, 0.988, 0.6894], ["O", 0.6484, 0.1352, 0.9305], ["O", 0.4463, 0.0359, 0.2892], ["Ti", 0.8046, 0.0411, 0.1871], ["O", 0.2399, 0.4903, 0.0246], ["O", 0.9352, 0.4118, 0.6449], ["O", 0.3367, 0.3312, 0.7916], ["O", 0.1904, 0.8759, 0.2773], ["O", 0.8487, 0.216, 0.8365], ["O", 0.5514, 0.9034, 0.7672], ["O", 0.6812, 0.3288, 0.7018], ["Hf", 0.754, 0.7669, 0.7239], ["O", 0.225, 0.0469, 0.1105], ["O", 0.6487, 0.4271, 0.4904], ["Hf", 0.0376, 0.4441, 0.502], ["O", 0.3732, 0.7533, 0.9182], ["O", 0.7923, 0.9287, 0.816], ["O", 0.3086, 0.5982, 0.7473], ["Ti", 0.8749, 0.5357, 0.064], ["O", 0.0449, 0.376, 0.3197], ["O", 0.4951, 0.1294, 0.7516], ["Ti", 0.7681, 0.2624, 0.9656], ["O", 0.398, 0.8655, 0.1303]]}, "run_times": ["r²SCAN and HSE06 on the channel in our DFT code, 2 runs (3 to 12 atoms): 8 to 30 s each on 16 vCPUs (AMD EPYC, Intel Xeon).", "melt, quench and vibrations of the glass with PET-MAD, 6 runs (105 atoms): 1,038 to 2,885 s each on 4 vCPUs (AMD EPYC, Intel Xeon).", "r²SCAN relaxation of the glass in our DFT code, 6 runs (105 atoms): 262 to 854 s each on 16 vCPUs (AMD EPYC, Intel Xeon).", "levels of the glass in our DFT code, once with HSE06 and twice with dielectric-dependent PBE0, 6 runs (105 atoms): 416 to 771 s each on 16 vCPUs (AMD EPYC, Intel Xeon).", "melt and quench of the film with PET-MAD, 16 runs (117 atoms): 1,261 to 2,644 s each on 4 vCPUs (AMD EPYC).", "relaxation of the sheet on the film with PET-MAD and D3, 16 runs (153 atoms): 411 to 846 s each on 4 vCPUs (AMD EPYC).", "r²SCAN+rVV10 relaxation of the stack in our DFT code, 16 runs (153 atoms): 72 to 217 s each on 16 vCPUs (AMD EPYC, Intel Xeon)."]}